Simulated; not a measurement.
{"material": "amorphous Sc₂Zr₂O₇ on GaAs", "family": "amorphous oxides melted in DFT on cubic channels", "design": {"channel": "GaAs", "host": "Zr", "guest": "Sc", "share": 0.5, "nitrogen": 0}, "what": "band alignment of amorphous Sc₂Zr₂O₇ and GaAs(001), as the mean of 4 stacks", "method": "A stack is periodic, with two abrupt interfaces on GaAs(001), and has no native oxide, interlayer, hydrogen or fixed charge. Both of the channel's faces end in Ga. The insulator has just enough extra anions to take the electrons of the faces' cut bonds. The insulator was first melted and quenched between the faces by the learned potential PET-MAD. It was melted again by Langevin dynamics in r²SCAN (420 eV, Γ point, steps of 3 fs, every mass set to 25 u), for 3.6 ps at 4500 K, and cooled over 8.1 ps. The channel was held as the potential had left it, and its outer three planes were freed below 1100 K. Then r²SCAN relaxed it for up to about eight steps at one k-point, with the channel's inner planes held, and lined up the two sides by the potentials at their atoms. The insulator's edges are medians over 6 cells of the glass alone, which PET-MAD quenched and r²SCAN relaxed. They are from PBE0 with 1/ε∞ of exact exchange, in one snapshot of PET-MAD's zero-point and 300 K vibrations. The channel's edges are HSE06's at r²SCAN's lattice, with the valence edge raised as spin–orbit coupling raises r²SCAN's. The code is our DFT code, but for the channel's lattice and spin–orbit shift and the glass's ε∞, which are VASP's. The optical permittivity is from r²SCAN in VASP.", "check_against_measurements": {"summary": "This method failed its check, on eight pairs whose measured values were already known, all by internal photoemission in one group. The insulator's conduction edge over the channel's valence edge was 0.46 eV off about its mean miss (root mean square), where 0.35 was asked. The same stacks gave about 0.6 without the DFT melt, and one value for every pair would give 0.22. The edge lay 0.4 eV too low on silicon, on average, with ZrO₂'s 0.9 eV too low, and 0.4 eV too high on Ge and GaAs. Barriers for holes weren't scored. The channel's gap, which the barrier for electrons subtracts, is unchecked, as are the density, the permittivity and the bonds.", "properties": {}}, "caveats": ["The channel's faces keep much of the shape that the potential gave them. In trials, about three quarters of silicon's bonds to the insulator outlasted the DFT melt, and a third of Ge's and GaAs's. A silica-rich glass may melt only in part, as half or more of a silica layer's bonds outlasted it too.", "A stack has a gap if r²SCAN gives it over 0.3 eV at its one k-point. The others are averaged in, and the mean is unsound if they are the majority.", "By our own rule, a cell is partly crystallised if its cations' strongest Bragg peak is over half a perfect crystal's. Glassy ones have 0.15 to 0.4 of it, and some lie between.", "The hybrid's gaps of these glasses can miss those of real films by about 2 eV either way. Silica's is 9.9 eV against a measured 8.9 (Afanas'ev and Stesmans, 2000)."], "percent_of_stacks_with_a_gap": 100.0, "channel_gap_ev": 1.231, "values": {"electron_barrier_ev": 1.726, "hole_barrier_ev": 2.839, "insulator_gap_ev": 5.796, "density_g_cm3": 4.495, "optical_permittivity": 4.318}, "standard_errors_of_sampling": {"electron_barrier_ev": 0.075, "hole_barrier_ev": 0.053, "insulator_gap_ev": 0.07, "density_g_cm3": 0.036, "optical_permittivity": 0.028}, "standard_deviation_between_stacks_ev": 0.097, "with_the_glass_edges_from": {"r2scan": {"electron_barrier_ev": 1.085, "hole_barrier_ev": 1.981}, "hse06": {"electron_barrier_ev": 1.528, "hole_barrier_ev": 2.671}, "dielectric_dependent_pbe0_at_rest": {"electron_barrier_ev": 1.839, "hole_barrier_ev": 2.975}}, "partly_crystallised_but_counted_with_the_rest": {"stacks": "0 of 4", "cells_of_the_glass": "1 of 6"}, "without_the_dft_melt": {"electron_barrier_ev": 1.666, "hole_barrier_ev": 2.897}, "definitions": "The barrier for holes is the channel's valence edge less the insulator's, and that for electrons is the insulator's conduction edge less the channel's. By our own rule, the glass's valence edge passes over one filled level for every 20 anions, which in oxides usually puts it 0.2 to 0.7 eV under the highest, and with nitrogen can put it further. Its conduction edge passes over up to as many empty levels that are spread over fewer than ten atoms.", "run_times": ["r²SCAN and HSE06 on the channel's crystal in our DFT code (8 atoms): 46 s on 16 vCPUs (Intel Xeon).", "melt, quench and vibrations of the glass with PET-MAD, 6 runs (99 atoms): 992 to 1,340 s each on 4 vCPUs (Intel Xeon).", "r²SCAN relaxation of the glass in our DFT code, 6 runs (99 atoms): 78 to 622 s each on 16 vCPUs (AMD EPYC, Intel Xeon).", "levels of the glass in our DFT code, once with HSE06 and twice with dielectric-dependent PBE0, 6 runs (99 atoms): 232 to 508 s each on 16 vCPUs (AMD EPYC, Intel Xeon).", "melt and quench of the insulator on the channel with PET-MAD, 4 runs (232 atoms): 1,138 to 1,372 s each on 16 vCPUs (AMD EPYC).", "r²SCAN dynamics of the stack in our DFT code, 156 runs (232 atoms): 807 to 3,970 s each on 16 vCPUs (AMD EPYC, Intel Xeon).", "r²SCAN relaxation of the stack in our DFT code, 8 runs (232 atoms): 260 to 486 s each on 16 vCPUs (AMD EPYC)."]}